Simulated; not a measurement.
{"formula": "AgBi2InS5", "space_group": "Cmc2_1", "property": "point defect", "of": {"defect": "Pb on Bi's site", "site": ["Bi", "4a", 0, 0.347, 0.2778]}, "method": {"name": "r²SCAN supercell at one k-point, searched from several starting structures in PBEsol, corrected for its size, and set against HSE06's band edges", "program": "VASP 6.6.1, with our DFT code for the band edges and the permittivity, and pydefect 0.10.1 for the correction", "known_error": "Twenty-four acceptors' levels were 0.26 eV from measured ones on average, and mostly too deep; formation energies were 0.5 eV off for Schottky and Frenkel pairs, nearly all in halides, and a like calculation of neutral oxygen vacancies was 0.8 eV off."}, "notes": ["Charges from +1 to −1 were calculated, in a supercell of 54 atoms whose images lie 10.6 Å apart. There, at one mean-value k-point, away from Γ, VASP relaxed eleven defect structures with PBEsol, and then, with r²SCAN, the best at each charge that the defect held. A relaxation stops, often at its first step in the second functional, once it is predicted to gain under 4 meV more in the first or 8 meV in the second, and that gain is counted. One that runs out of steps may have up to 50 meV left. The size correction (after Kumagai and Oba) uses a static permittivity of 16 to 84 by axis. Of two sites it is on the one that is lowest at a charge of −1, by 0.25 eV in PBEsol. Its other charges were started only there, and on another site its levels may differ.", "Spin–orbit coupling is left out, and could move a level in the 6p shell of Pb by half an eV or more, though hardly one in its 6s shell.", "The remaining notes are on the crystal's structure and ground state.", "r²SCAN puts Cu's and Ag's filled d levels too high, so such a compound's gap is typically 0.6 to 1.1 eV too narrow, and can close.", "With spin–orbit coupling a gap in r²SCAN is usually too narrow, so it needn't be nearer the real one than the gap without."], "caution": "Some of these results are doubtful; see the notes after them.", "values": {"host_band_gap_eV": 1.86, "stable_charges": [1, -1], "further_charges_may_be_stable": true, "transition_levels": [{"charges": "+1/-1", "above_valence_band_eV": 0.02, "below_conduction_band_eV": 1.84}], "formation_energy_with_fermi_level_at_valence_band_top_eV": {"+1": 0.65, "-1": 0.69}, "formation_energy_with_fermi_level_in_mid_gap_eV": -0.24, "growth_for_these_energies": {"favours_the_defect": "most", "chemical_potentials_from_elements_at_0_K_eV": {"Pb": -1.34, "Bi": -1.07}, "in_equilibrium_with": ["the phases into which the crystal would decompose, in its place", "elemental S", "solid Bi₂S₃ from the Materials Project", "solid Pb₇Bi₄S₁₃ (structure by analogy)"]}}, "structure": {"cell": {"a": 3.923, "b": 17.691, "c": 12.714}, "sites": [["Ag", "4a", 0, 0.0124, 0], ["Bi", "4a", 0, 0.347, 0.2778], ["Bi", "4a", 0, 0.4047, 0.7338], ["In", "4a", 0, 0.2937, 0.9828], ["S", "4a", 0, 0.0033, 0.6972], ["S", "4a", 0, 0.1453, 0.924], ["S", "4a", 0, 0.2064, 0.329], ["S", "4a", 0, 0.2192, 0.6136], ["S", "4a", 0, 0.4347, 0.9328]], "relaxed_in": "r²SCAN", "starting_structure": "a calculated one from the Alexandria database"}, "ground_state": {"method": "r²SCAN", "program": "our DFT code", "energy_above_hull_meV_per_atom": 46, "magnetic_order": "none"}, "notes_on_the_results": {"notes": ["Aligned by the mean electrostatic potential, HSE06's valence-band top lies 0.47 eV below r²SCAN's, and its conduction-band bottom 0.09 eV above r²SCAN's, whose gap is 1.30 eV with the supercell's settings. These values leave out spin–orbit coupling, which narrows the ground state's gap by 0.33 eV. Unless it is said below, a deep level stays put while those edges move, so its depth changes by that edge's shift.", "The level (+1/−1) takes more than one electron at once, but there the charge 0 lies 0.01 eV higher by a hydrogen-like estimate, so near that a negative U isn't shown.", "At a charge of −1, it has 6 S at 2.74 to 3.29 Å, where Bi had 6 S at 2.57 to 3.45 Å. At a charge of +1, it has 6 S at 2.79 to 3.35 Å, where Bi had 6 S at 2.57 to 3.45 Å (of which 1 S is now 3.52 Å away), and lies 0.9 Å off the site, and one Ag atom has moved 1.1 Å away from the defect's site, and two S have formed a bond of 2.10 Å.", "These energies put the crystal 46 meV per atom above its competing phases of other formulas, so it is taken as level with them, which narrows the chemical potentials' range or fixes them.", "With the Fermi level less than 1.18 eV below the conduction-band bottom its energy is below zero, so it would form until it had pushed the Fermi level back.", "The level (+1/−1) lies inside r²SCAN's own valence band, and would leave the gap if it moved with that edge to HSE06's. The level (+1/−1) lies so near the valence-band top that the charge +1 may not be stable. Only the nearest neighbours are listed, so longer bonds may be left out."]}, "run_times": {"this_property": ["Our DFT code, r²SCAN single point (18 atoms, 24 k-points): 15 s on 4 vCPUs (AMD EPYC).", "Our DFT code, HSE06 single point with band energies (18 atoms, 60 k-points, bands at 3 k-points): 4.1 min on 32 vCPUs (Intel Xeon).", "Our DFT code, r²SCAN single point with band energies (18 atoms, 81 k-points, bands at 4 k-points): 27 s on 4 vCPUs (AMD EPYC).", "Our DFT code, r²SCAN DFPT Γ-point phonons, permittivity and Born charges with their ground state (18 atoms, 81 k-points, further k-points of its own for the field's response): 2.9 min on 16 vCPUs (AMD EPYC).", "Our DFT code, r²SCAN DFPT Γ-point phonons with their ground state (18 atoms, 240 k-points): 4.5 min on 16 vCPUs (AMD EPYC).", "pydefect, finite-size charge corrections, 11 runs: 3 s each on 4 vCPUs (AMD EPYC), summing to 33 s.", "Its runs, timed or not, include those on the perfect crystal, and any on an element, but not those behind its hull of competing phases."]}}